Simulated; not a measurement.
{"material": "amorphous Al₅₀Y₃₈Zr₁₂ oxide", "nominal_atomic_percent": {"Al": 19.53, "O": 60.94, "Y": 14.84, "Zr": 4.69}, "how_its_cells_were_made": "The learned potential PET-MAD-S 1.6 cooled 6 melts of about 99 atoms (starting temperature 3500 to 4100 K) at 77 to 90 K/ps, with its pressure corrected to DFT's, to 45% of their starting temperature, and then to 300 K in a few ps. VASP, in r²SCAN+rVV10 without spin, then relaxed each glass's atoms and volume at 0 K. Springs kept the hot anions from pairing. So fast a quench leaves more disorder than a real glass has, and the composition may really crystallise or unmix.", "cell": "Number 4 of 6. One cell's values scatter about the glass's.", "atoms_in_the_cell": {"Al": 19, "O": 61, "Y": 15, "Zr": 5}, "structure": {"method": "A learned potential's quench, last relaxed in r²SCAN+rVV10 by our DFT code.", "cubic_cell_side_angstrom": 10.644, "positions_angstrom": {"Al": [[7.2, 4.85, 10.07], [7.99, 7.72, 3.42], [5.1, 7.59, 4.7], [4.92, 3.41, 9.04], [6.36, 5.57, 2.38], [1.31, 10.28, 5.98], [2.66, 1.88, 8.34], [2.71, 2.09, 5.35], [8.79, 0.59, 1.32], [0.61, 4.47, 4.15], [5.19, 2.71, 4.89], [2.31, 7.3, 0.74], [9.08, 4.05, 7.38], [7.67, 2.0, 10.07], [4.5, 10.3, 6.03], [0.32, 9.3, 1.01], [10.41, 2.75, 9.48], [0.07, 2.08, 6.48], [6.86, 8.86, 7.32]], "O": [[8.75, 8.03, 4.94], [3.45, 0.47, 9.02], [10.6, 4.24, 10.57], [8.64, 5.81, 10.13], [1.31, 6.47, 10.23], [3.56, 3.38, 7.89], [9.9, 5.58, 4.17], [5.97, 1.99, 9.07], [3.73, 6.88, 8.24], [6.24, 7.76, 6.12], [3.64, 7.41, 3.56], [2.22, 0.63, 4.39], [9.32, 0.88, 2.98], [4.5, 5.98, 5.46], [7.09, 0.96, 1.03], [10.09, 1.45, 8.09], [8.28, 3.25, 8.74], [3.25, 8.54, 10.51], [9.28, 9.66, 0.71], [1.54, 4.9, 2.64], [5.92, 1.94, 3.49], [0.73, 8.93, 4.83], [1.81, 1.48, 6.85], [10.49, 0.66, 5.38], [6.37, 6.97, 3.51], [4.44, 0.61, 1.16], [0.09, 4.05, 8.0], [9.43, 1.74, 0.08], [3.43, 6.05, 1.13], [10.16, 3.28, 3.13], [1.03, 6.73, 7.55], [0.9, 9.84, 10.06], [1.07, 2.95, 5.06], [7.81, 0.31, 9.21], [3.6, 3.5, 4.7], [7.79, 9.46, 3.14], [9.14, 2.91, 6.08], [6.0, 8.9, 0.76], [5.74, 10.25, 7.3], [6.42, 6.0, 0.65], [6.52, 8.17, 8.91], [1.19, 8.02, 1.84], [1.08, 10.51, 2.05], [9.62, 8.02, 9.18], [2.95, 9.56, 6.43], [1.54, 2.32, 9.65], [8.66, 5.71, 7.13], [4.06, 3.41, 10.56], [7.09, 3.42, 0.36], [6.47, 3.52, 5.8], [7.56, 0.81, 5.16], [5.91, 4.91, 8.8], [8.73, 7.08, 2.0], [8.41, 9.74, 7.0], [0.52, 9.61, 7.42], [4.37, 1.41, 5.81], [7.65, 4.46, 2.77], [4.96, 4.56, 2.71], [1.94, 2.34, 1.85], [4.85, 9.45, 4.47], [1.73, 5.61, 5.08]], "Y": [[8.11, 2.76, 4.07], [5.39, 2.67, 1.5], [7.41, 1.36, 7.25], [9.55, 5.07, 1.87], [2.83, 5.42, 6.96], [2.42, 0.71, 0.38], [6.42, 5.63, 6.69], [2.35, 9.15, 3.5], [5.87, 10.25, 2.55], [7.93, 7.91, 0.11], [2.09, 4.19, 0.57], [10.5, 6.99, 5.66], [2.24, 8.59, 8.44], [4.87, 7.05, 10.12], [5.52, 10.44, 9.78]], "Zr": [[3.32, 5.43, 3.54], [10.41, 6.04, 9.09], [9.78, 10.06, 8.79], [0.67, 1.59, 3.21], [8.9, 10.08, 4.83]]}}, "density": {"method": "The volume that VASP's r²SCAN+rVV10 gave after the learned potential's quench.", "known_error": "It was 4% from the measured density (root mean square) in 45 oxide glasses and dense films.", "g_per_cm3": 4.51}, "thermal_conductivity": {"method": "Calculated by the harmonic theory of Allen and Feldman, in r²SCAN+rVV10 without spin, by our plane-wave PAW DFT code. That relaxed the cell's atoms again at its volume, to 0.003 eV/Å, and found its force constants by perturbation theory, at 500 eV and Γ. They were interpolated to 4×4×4 wavevectors, with the long-ranged forces of the Born charges. A mode's diffusivity sums its couplings to the others by the heat flux, and we gave that sum's delta function a Gaussian's standard deviation of 1.2 meV, which is four spacings of the lower half of the modes. The modes have Bose–Einstein statistics, and the structure is frozen at every temperature. Anharmonicity, the long free paths of sound waves, any electrons' heat and a film's interfaces are left out.", "known_error": "It usually reads low, and it failed its check on films. For about 55 bulk oxide glasses at room temperature, it gave a median 0.8 of the measured value, and 0.65 to 1.1 for eight in ten. About a quarter of those were measured as diffusivities, which we multiplied by our own heat capacities. For 19 oxide and nitride films the median was 0.8 too, but that range was 0.5 to 1.6, and it predicted the changes between one laboratory's films no better than assuming none. In–Zn and In–Ga–Zn oxides read 0.45 to 0.75, and no oxide of Hf or Zr could be checked. Other temperatures are nearly unchecked, and the cold values can be much lower still, as Si₃N₄'s was at 100 K.", "at_300_k_w_per_m_k": 1.06, "along_x_y_and_z_at_300_k_w_per_m_k": [1.12, 1.07, 0.985], "by_temperature_w_per_m_k": {"100 K": 0.485, "150 K": 0.705, "200 K": 0.864, "250 K": 0.977, "300 K": 1.06, "400 K": 1.16, "500 K": 1.22, "600 K": 1.25}}, "dielectric_response": {"method": "Perturbation theory in r²SCAN+rVV10 by our DFT code, on a shifted 2×2×2 mesh, with the ions' part from the harmonic modes at Γ. One soft mode can dominate that part in a cell.", "known_error": "These weren't themselves checked against measurements. In 356 oxide cells both constants were a median 2% above those of a method in VASP, whose static constant erred by about 25% against measured oxides. That one was 1.6 to 1.8 times too high for five of nine films with much La or Zr, and only 0.4 to 0.6 of the four highest measured constants, those of Nb₂O₅, SrTa₂O₆, LaLuO₃ and a bismuth borate.", "electronic_dielectric_constant": 3.6, "static_dielectric_constant": 17.2, "mean_born_charges_e": {"Al": 2.8, "O": -2.18, "Y": 3.71, "Zr": 4.79}}, "run_times": ["r²SCAN+rVV10 relaxation, perturbation theory with a field and Allen–Feldman sums in our DFT code (100 atoms): 441 s on 16 vCPUs (AMD EPYC)."]}